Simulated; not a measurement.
{"material": "amorphous Si₉₂Ca₈ oxynitride with 28% N", "family": "silicate glasses and oxynitrides", "design": {"base": "Si", "second": "Ca", "second_percent": 8, "third": null, "third_percent": 0, "fourth": null, "fourth_percent": 0, "nitrogen": 28}, "nominal_atomic_percent": {"Ca": 2.98, "N": 17.57, "O": 45.18, "Si": 34.27}, "method": "One cell of this glass, which learned potentials quenched from the melt and DFT then relaxed. One cell's values scatter about the glass's. Springs kept the hot anions from pairing. So fast a quench leaves more disorder than a real glass has, and the composition may really crystallise or unmix. VASP then calculated the cells in r²SCAN+rVV10 at one k-point, without spin. A learned potential proposes how the ions follow a strain or a field, and directions in which it slides are pinned. That can leave one cell's modulus a fifth too high. The moduli are Voigt's averages, an upper bound. Neighbours are counted within 1.32 times the cation's usual distance to its three nearest anions, and their means are over the cations. The mean bond length averages each kind of bond's median. The formation energy is from the elements' crystals and molecules, with no correction. The electrons' responses are plain r²SCAN's. The spectrum is of independent electrons on a finer mesh, with the empty bands raised by HSE06's shift. Tauc's line is fitted where α is 30,000 to 200,000 per cm, and no gap is given where it ends well below the cells' lowest transitions. The index is at 633 nm, from ε∞ in a finite field, with that spectrum's dispersion.", "check_against_measurements": {"summary": "Against measurements on dense films and bulk glasses of oxides and oxynitrides, this method's mean error, and its root-mean-square error in a change, were: density 1% low and 5% (45 cases); Young's modulus 18% low and 21% (29 cases); index 1% high and 3% (34 cases); dielectric constant κ 3% low and 37% (76 cases); Tauc gap 13% low and 23% (31 cases, and 1 with no value). Over amorphous materials of all sorts, they were 1% high and 2% for 50 bond lengths, and 1% high and 13% for 53 coordination numbers. No formation energy or thermal conductivity was compared.", "properties": {"density": {"bar": "met", "least_change_taken_as_resolved": "12%"}, "Young's modulus": {"bar": "missed, with an error in a change of 21% (23% among films), against a bar of 11% and 64% for predicting no change", "least_change_taken_as_resolved": "26%"}, "refractive index": {"bar": "missed, with an error in a change of 4.1% among films, against a bar of 3.5% and 19% for predicting no change", "least_change_taken_as_resolved": "7%"}, "dielectric constant κ": {"bar": "missed, with an error in a change of 37% (45% among films), against a bar of 15% and 90% for predicting no change", "least_change_taken_as_resolved": "57%"}, "Tauc gap": {"bar": "missed, with an error in a change of 23%, against a bar of 9% and 39% for predicting no change", "least_change_taken_as_resolved": "26%"}, "mean bond length": {"bar": "missed, with an error in a change of 2.7% among films, against a bar of 2% and 22% for predicting no change", "least_change_taken_as_resolved": "4%"}, "mean coordination number": {"bar": "missed, with an error in a change of 13% (15% among films), against a bar of 10% and 69% for predicting no change", "least_change_taken_as_resolved": "17%"}}}, "atoms_in_the_cell": {"Ca": 3, "N": 18, "O": 46, "Si": 35}, "density_g_per_cm3": 2.5, "youngs_modulus_gpa": 92.397, "mean_coordination": 4.079, "mean_bond_length_angstrom": 1.742, "formation_energy_ev_per_atom": -2.375, "static_dielectric_constant": 6.057, "refractive_index": 1.631, "tauc_gap_ev": 5.289, "bulk_modulus_gpa": 56.583, "shear_modulus_gpa": 37.626, "electronic_dielectric_constant": 2.614, "hse06_gap_between_levels_at_gamma_ev": 3.847, "failures": [], "structure_from_the_learned_potential": {"cubic_cell_side_angstrom": 11.191, "positions_angstrom": {"Ca": [[5.884, 2.062, 2.148], [4.961, 10.182, 0.075], [3.943, 2.67, 5.185]], "N": [[9.311, 8.369, 4.96], [3.343, 9.717, 7.618], [9.322, 10.178, 10.964], [2.391, 7.166, 8.047], [9.893, 0.988, 7.431], [6.49, 3.317, 3.916], [5.545, 5.847, 4.735], [7.987, 1.598, 5.449], [2.49, 10.135, 4.843], [9.17, 9.235, 2.377], [1.642, 4.328, 7.349], [11.145, 11.043, 1.18], [4.114, 5.0, 8.324], [10.425, 3.52, 6.325], [0.387, 0.435, 9.679], [9.472, 7.496, 7.211], [8.039, 10.217, 6.963], [6.529, 5.092, 8.762]], "O": [[0.933, 10.856, 6.978], [10.892, 3.101, 8.937], [9.243, 3.638, 3.967], [2.176, 2.462, 9.292], [1.761, 3.271, 4.836], [2.095, 6.935, 0.172], [0.235, 9.418, 3.53], [10.981, 5.753, 0.5], [4.703, 6.305, 10.616], [10.422, 5.813, 5.145], [9.561, 1.75, 0.084], [7.939, 4.878, 5.792], [3.27, 0.825, 6.84], [0.764, 7.909, 5.559], [5.405, 2.529, 8.831], [5.791, 1.088, 11.169], [4.295, 1.022, 3.71], [11.17, 7.285, 9.544], [6.815, 8.045, 5.836], [9.189, 4.045, 1.339], [5.111, 7.602, 8.36], [1.694, 5.005, 9.651], [7.249, 3.185, 10.534], [4.875, 8.388, 4.009], [1.983, 1.371, 0.508], [8.675, 7.968, 9.681], [7.529, 0.961, 9.067], [10.445, 9.593, 8.455], [0.022, 8.339, 0.734], [4.242, 7.883, 1.385], [3.641, 8.658, 10.12], [7.205, 8.697, 0.67], [8.331, 1.847, 2.501], [11.089, 2.322, 2.084], [3.349, 0.305, 9.629], [5.543, 11.164, 7.913], [5.624, 3.679, 6.431], [8.674, 6.662, 1.365], [3.634, 10.069, 2.385], [7.095, 7.64, 3.207], [1.803, 0.759, 3.035], [9.72, 10.912, 4.801], [8.503, 3.422, 8.257], [2.372, 7.911, 3.352], [8.831, 5.271, 10.274], [6.857, 9.786, 9.575]], "Si": [[0.917, 1.094, 1.762], [2.425, 10.579, 6.464], [6.422, 4.525, 5.129], [5.2, 6.127, 9.05], [5.405, 3.956, 8.017], [3.612, 7.368, 11.159], [9.429, 4.503, 5.309], [11.006, 11.064, 8.132], [0.879, 3.764, 6.005], [9.852, 2.698, 7.729], [1.459, 8.79, 4.371], [1.941, 1.099, 10.094], [3.556, 8.234, 8.405], [9.542, 2.5, 1.562], [10.005, 8.048, 8.727], [7.075, 10.801, 8.273], [7.846, 4.301, 9.466], [9.403, 5.44, 0.593], [9.843, 9.556, 3.922], [6.47, 1.887, 9.934], [0.512, 7.05, 11.061], [8.039, 9.178, 10.518], [6.083, 7.361, 4.505], [3.806, 8.471, 2.837], [8.0, 2.511, 4.082], [10.408, 7.337, 5.754], [8.014, 8.008, 1.985], [10.332, 0.364, 10.919], [3.116, 11.154, 3.534], [8.881, 0.394, 6.072], [8.265, 8.57, 6.321], [1.194, 3.676, 8.894], [10.291, 9.589, 1.133], [2.511, 5.562, 8.245], [3.978, 0.022, 8.119]]}}, "structure_relaxed_by_dft": {"cubic_cell_side_angstrom": 11.158, "positions_angstrom": {"Ca": [[5.833, 2.053, 2.149], [4.971, 10.155, 0.091], [3.91, 2.75, 5.15]], "N": [[9.301, 8.319, 4.956], [3.349, 9.706, 7.587], [9.282, 10.126, 10.949], [2.379, 7.153, 8.037], [9.863, 0.967, 7.409], [6.46, 3.328, 3.891], [5.459, 5.826, 4.775], [7.969, 1.615, 5.447], [2.491, 10.115, 4.819], [9.12, 9.187, 2.381], [1.614, 4.341, 7.317], [11.113, 11.001, 1.183], [4.114, 4.994, 8.277], [10.385, 3.509, 6.302], [0.388, 0.411, 9.652], [9.465, 7.442, 7.201], [8.012, 10.171, 6.94], [6.527, 5.084, 8.724]], "O": [[0.919, 10.794, 6.945], [10.843, 3.091, 8.91], [9.206, 3.632, 3.946], [2.162, 2.441, 9.214], [1.743, 3.366, 4.768], [2.116, 6.913, 0.186], [0.229, 9.385, 3.511], [10.974, 5.705, 0.531], [4.718, 6.304, 10.572], [10.444, 5.768, 5.145], [9.515, 1.727, 0.079], [7.907, 4.911, 5.754], [3.246, 0.853, 6.814], [0.786, 7.885, 5.541], [5.389, 2.522, 8.827], [5.79, 1.087, 11.153], [4.281, 1.063, 3.729], [11.148, 7.25, 9.542], [6.805, 7.994, 5.829], [9.127, 4.023, 1.332], [5.103, 7.598, 8.315], [1.7, 4.977, 9.632], [7.248, 3.186, 10.502], [4.883, 8.393, 4.002], [1.95, 1.398, 0.499], [8.627, 7.924, 9.647], [7.527, 0.948, 9.056], [10.4, 9.545, 8.441], [0.028, 8.291, 0.768], [4.261, 7.888, 1.374], [3.638, 8.656, 10.086], [7.157, 8.653, 0.677], [8.28, 1.823, 2.498], [11.031, 2.316, 2.084], [3.345, 0.306, 9.611], [5.533, 11.156, 7.894], [5.628, 3.638, 6.416], [8.651, 6.635, 1.334], [3.647, 10.073, 2.376], [7.071, 7.542, 3.212], [1.804, 0.785, 3.032], [9.671, 10.87, 4.781], [8.459, 3.401, 8.203], [2.378, 7.905, 3.318], [8.857, 5.244, 10.216], [6.813, 9.751, 9.557]], "Si": [[0.904, 1.098, 1.762], [2.419, 10.554, 6.442], [6.387, 4.519, 5.116], [5.204, 6.12, 8.999], [5.4, 3.941, 7.994], [3.626, 7.361, 11.121], [9.391, 4.488, 5.293], [10.971, 11.013, 8.11], [0.854, 3.822, 5.952], [9.812, 2.672, 7.692], [1.464, 8.772, 4.347], [1.929, 1.098, 10.057], [3.545, 8.225, 8.376], [9.486, 2.479, 1.555], [9.978, 7.997, 8.719], [7.057, 10.762, 8.25], [7.843, 4.291, 9.421], [9.389, 5.407, 0.585], [9.804, 9.513, 3.914], [6.468, 1.883, 9.916], [0.529, 7.009, 11.058], [8.0, 9.135, 10.494], [6.048, 7.32, 4.512], [3.817, 8.472, 2.825], [7.956, 2.511, 4.067], [10.406, 7.3, 5.746], [7.972, 7.956, 1.987], [10.293, 0.342, 10.887], [3.116, 11.149, 3.533], [8.847, 0.391, 6.053], [8.251, 8.517, 6.314], [1.176, 3.668, 8.854], [10.263, 9.546, 1.152], [2.509, 5.548, 8.22], [3.968, 0.048, 8.092]]}}, "run_times": ["melt and quench on the learned potential PET-MAD-S 1.6, 6 runs (102 atoms): 6,523 to 6,989 s each on 4 vCPUs (AMD EPYC).", "r²SCAN+rVV10 relaxation in VASP, 6 runs (102 atoms): 207 to 605 s each on 16 vCPUs (AMD EPYC, Intel Xeon).", "r²SCAN response to a field in VASP, 4 runs (102 atoms): 798 to 1,768 s each on 16 vCPUs (AMD EPYC, Intel Xeon).", "r²SCAN+rVV10 force constants in VASP, 4 runs (102 atoms): 510 to 814 s each on 16 vCPUs (AMD EPYC, Intel Xeon).", "r²SCAN+rVV10 elastic constants in VASP, 6 runs (102 atoms): 644 to 1,007 s each on 16 vCPUs (AMD EPYC, Intel Xeon).", "HSE06 levels in VASP, 4 runs (102 atoms): 134 to 164 s each on 16 vCPUs (Intel Xeon).", "r²SCAN optical spectrum in VASP, 4 runs (102 atoms): 416 to 808 s each on 16 vCPUs (AMD EPYC, Intel Xeon)."]}